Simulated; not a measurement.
{"formula": "Co5Ni2Rh2", "space_group": "P-1", "property": "electric field gradients and quadrupole couplings", "method": {"name": "r²SCAN", "program": "our DFT code", "known_error": "In our tests on 74 crystals, none a known magnet or with a U, 83 quadrupole couplings lay typically 10% from the measured ones, but small ones can be far off, and in four salts with nearly degenerate d orbitals Fe's Mössbauer splittings were mostly 1.6 to 3 times too large."}, "notes": ["The gradients are for atoms at rest. Vzz is the tensor's principal value of largest size. A coupling is the size of eQVzz/h, for the isotope's tabulated quadrupole moment Q (Stone, IAEA, INDC(NDS)-0833, 2021). A site's number counts its element's sites in the structure's order.", "The gradient at Ni is less sure than the known error says. In our repeats of gradients over 0.3 × 10²¹ V/m² that passed our other checks, our DFT code's and VASP's sizes differed by over a quarter at 17 of 48 sites of Ni and 12 of 44 of Ir, against 4% of all others.", "The gradients are those of the magnetic state, whose order, uneven filling of the orbitals or slight distortion can give a site a gradient or an asymmetry that the structure's symmetry forbids. Where it makes a site's atoms differ, the largest is given. An NQR line leaves out the hyperfine field of that order, which would split it.", "The remaining notes are on the crystal's structure and ground state.", "r²SCAN puts the magnetic metals Cr, Fe and Co too low in energy beside many of their compounds, so one that has been made can seem unstable, most of all where that element is among its competing phases.", "r²SCAN can give a metal moments that are too large, or that the real one lacks, and can choose the wrong order."], "caution": "Some of these results are doubtful; see the notes after them.", "values": {"sites": {"Co1": {"Vzz_1e21_V_per_m2": -3.55, "asymmetry": 0.85, "Vzz_axis": "at 76° to its shortest bond (to Co)", "isotope": "59Co", "quadrupole_coupling_size_MHz": 36.1, "highest_NQR_line_MHz": 7.14}, "Co2": {"Vzz_1e21_V_per_m2": -1.9, "asymmetry": 0.67, "Vzz_axis": "at 83° to its shortest bond (to Ni)", "isotope": "59Co", "quadrupole_coupling_size_MHz": 19.3, "highest_NQR_line_MHz": 3.94}, "Co3": {"Vzz_1e21_V_per_m2": -1.75, "asymmetry": 0.57, "Vzz_axis": "towards a neighbouring Co", "isotope": "59Co", "quadrupole_coupling_size_MHz": 17.7, "highest_NQR_line_MHz": 3.67}, "Ni": {"Vzz_1e21_V_per_m2": -0.86, "asymmetry": 0.36, "isotope": "61Ni", "quadrupole_coupling_size_MHz": 3.35, "highest_NQR_line_MHz": 1.71}, "Rh": {"Vzz_1e21_V_per_m2": 0.72, "asymmetry": 0.15}}}, "structure": {"cell": {"a": 4.377, "b": 4.426, "c": 5.695, "alpha": 82.8, "beta": 74.75, "gamma": 79.56}, "sites": [["Co", "1a", 0, 0, 0], ["Co", "2i", 0.3346, 0.6576, 0.6793], ["Co", "2i", 0.4429, 0.8917, 0.2096], ["Ni", "2i", 0.2253, 0.4444, 0.1031], ["Rh", "2i", 0.1239, 0.2188, 0.5577]], "relaxed_in": "r²SCAN", "starting_structure": "a calculated one from the Alexandria database"}, "ground_state": {"method": "r²SCAN", "program": "our DFT code", "energy_above_hull_meV_per_atom": 47, "magnetic_order": "ferromagnetic"}, "notes_on_the_results": {"notes": ["By Löwdin's projections, Co1's d orbitals hold 7.70 electrons, and dxy + dx²−y² − (dxz + dyz)/2 − dz² is −0.06, with z along the axis of Vzz; Co2's d orbitals hold 7.66 electrons, and dxy + dx²−y² − (dxz + dyz)/2 − dz² is −0.04, with z along the axis of Vzz; Co3's d orbitals hold 7.69 electrons, and dxy + dx²−y² − (dxz + dyz)/2 − dz² is −0.07, with z along the axis of Vzz. These counts move charge from anions to cations, so they compare only between sites with like neighbours, and to about 0.03 electron. A positive imbalance makes Vzz more positive, but uneven p orbitals, which aren't counted, often outweigh it.", "At Ni and Rh, a coarser mesh of k-points may change the gradient by up to a quarter, or by 0.04 × 10²¹ V/m² where it is small.", "Where the asymmetry is near 1, Vzz's sign and axis say little.", "The remaining notes are on the crystal's structure and ground state.", "The ground state leaves out spin–orbit coupling, which is strong on Rh, and can change or remove the moments, and with them the order and any gap."]}, "run_times": {"this_property": ["Our DFT code, r²SCAN single point with electric field gradients, 2 runs (9 atoms, spin-polarised): 4.7 min (2,025 k-points) and 12 min (4,104 k-points) on 16 vCPUs (AMD EPYC).", "Our DFT code, r²SCAN single point (9 atoms, 880 k-points, spin-polarised): 2.7 min on 16 vCPUs (AMD EPYC).", "Together these used 5.1 vCPU-hours."]}}